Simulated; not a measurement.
{"formula": "Ag3SbSe2S2", "space_group": "C2", "property": "point defect", "of": {"defect": "S vacancy"}, "method": {"name": "DD-RSH-CAM supercell at one k-point, with the atoms held where r²SCAN+rVV10 left them after a search in PBEsol, and corrected for its size", "program": "VASP 6.6.1, with our DFT code for the band gap and the permittivities, and pydefect 0.10.1 for the correction", "known_error": "Seven anion vacancies' levels were 0.2 eV from measured ones on average."}, "notes": ["Charges from +2 to 0 were calculated, in a supercell of 48 atoms whose images lie 10.7 Å apart. There, at one mean-value k-point, away from Γ, VASP relaxed six defect structures with PBEsol, and then, with r²SCAN+rVV10, the best at each charge that the defect held. A relaxation stops, often at its first step in the second functional, once it is predicted to gain under 4 meV more in the first or 8 meV in the second, and that gain is counted. One that runs out of steps may have up to 50 meV left. The size correction (after Kumagai and Oba) uses a static permittivity of 10.7 to 14.6 by axis.", "The remaining notes are on the crystal's structure and ground state.", "r²SCAN+rVV10 puts Cu's and Ag's filled d levels too high, so such a compound's gap is typically 0.6 to 1.1 eV too narrow, and can close."], "caution": "Some of these results are doubtful; see the notes after them.", "values": {"host_band_gap_eV": 1.26, "stable_charges": [0], "further_charges_may_be_stable": true, "transition_levels": []}, "structure": {"cell": {"a": 12.639, "b": 5.698, "c": 6.149, "beta": 118.61}, "sites": [["Ag", "2a", 0, 0, 0], ["Ag", "4c", 0.2191, 0.3434, 0.2694], ["Sb", "2b", 0, 0.4438, 0.5], ["Se", "4c", 0.1435, 0.169, 0.8354], ["S", "4c", 0.1099, 0.6717, 0.3511]], "relaxed_in": "r²SCAN+rVV10", "starting_structure": "a calculated one from the Open Quantum Materials Database"}, "ground_state": {"method": "r²SCAN+rVV10", "program": "our DFT code", "energy_above_hull_meV_per_atom": 42, "magnetic_order": "none"}, "notes_on_the_results": {"notes": ["VASP then ran DD-RSH-CAM on one of the defect's structures and on the perfect cell, with the atoms held. Those are the states that were stable in r²SCAN or might become so, and the hybrid hasn't tested any other charge. The valence-band top is the perfect cell's highest level, moved by r²SCAN's step from its k-point to the true top, and the gap of 1.3 eV is DD-RSH-CAM's by our DFT code. These values leave out spin–orbit coupling, which hardly changes the ground state's gap. DD-RSH-CAM's share of exact exchange falls from 100% at short range to 10% at long range, which is the inverse of the crystal's electronic permittivity, and is half way between at 0.4 Å.", "The defect is neutral at every Fermi level, with no level found in the gap. No positive state was found to be stable in the gap. No negative state was found to be stable in the gap.", "Counting from the valence-band top, the study from r²SCAN+rVV10's energies, in HSE06's gap of 1.1 eV, has no level in the gap.", "At a charge of 0, its nearest Sb (at first 2.38 Å away) moves about 0.45 Å inwards, and its 3 nearest Ag (at first 2.50 to 2.69 Å away) move by 0.3 to 0.7 Å outwards.", "At a charge of 0, DD-RSH-CAM leaves a force of 0.8 eV/Å, net of any in the perfect cell, on an atom, so that state might gain up to some tenths of an eV by relaxing.", "No run was made at a negative charge, since the search stops where PBEsol shows no level of the defect's own for more electrons, so such a state isn't ruled out.", "The remaining notes are on the crystal's structure and ground state.", "The crystal's relaxation moved far from the starting structure."]}, "run_times": {"this_property": ["Our DFT code, r²SCAN DFPT permittivity and Born charges with their ground state (8 atoms, 200 k-points, further k-points of its own for the field's response): 76 s on 16 vCPUs (AMD EPYC).", "Our DFT code, RPA@r²SCAN dielectric matrix at one q-point with its ground state (8 atoms, 4 k-points, 811 empty bands, 150 eV screening cutoff): 19 s on 16 vCPUs (AMD EPYC).", "Our DFT code, DD-RSH-CAM single point (8 atoms, 75 k-points): 95 s on 16 vCPUs (AMD EPYC).", "Our DFT code, DD-RSH-CAM's screened stand-in single point with band energies (8 atoms, 75 k-points, bands at 2 k-points): 2.2 min on 16 vCPUs (AMD EPYC).", "Our DFT code, r²SCAN single point, 2 runs (8 atoms): 22 s (200 k-points) and 46 s (48 k-points) on 4 vCPUs.", "Our DFT code, r²SCAN single point with band energies (8 atoms, 120 k-points, bands at 172 k-points): 19 s on 16 vCPUs (AMD EPYC).", "Our DFT code, r²SCAN single point with band energies (8 atoms, 120 k-points, bands at 5 k-points): 25 s on 4 vCPUs (AMD EPYC).", "Our DFT code, HSE06 single point with band energies (8 atoms, 75 k-points, bands at 2 k-points): 96 s on 16 vCPUs (AMD EPYC).", "Our DFT code, r²SCAN single point with band energies (8 atoms, 5×5×5 k-mesh, bands at 4 k-points): 16 s on 4 vCPUs (AMD EPYC).", "Our DFT code, r²SCAN DFPT Γ-point phonons, permittivity and Born charges with their ground state (8 atoms, 200 k-points, further k-points of its own for the field's response): 2.3 min on 16 vCPUs (AMD EPYC).", "pydefect, finite-size charge corrections, 3 runs: 3 s each on 4 vCPUs (AMD EPYC), summing to 9 s.", "Its runs, timed or not, include those on the perfect crystal, and the semilocal search for the defect's structures."]}}